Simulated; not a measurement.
{"formula": "SrIn2NpF8", "space_group": "Pmmm", "property": "band gap", "method": {"name": "HSE06, without phonons or spin–orbit coupling", "program": "dft", "known_error": "We have no test on such magnets, and in our tests on four magnetic dioxides of actinides HSE06 missed the measured gap by 0.3 eV on average."}, "notes": ["Spin–orbit coupling, which is left out, splits a partly filled f shell, and may change this gap markedly.", "Coordinates of k are in the reciprocal axes of the conventional cell.", "The remaining notes are on the crystal's structure and ground state.", "A partly filled 5f shell has several states in r²SCAN, and a calculation can end in one that is up to 0.1 eV per atom above the lowest, with another gap and another ranking of the magnetic orders.", "The ground state's moments on neptunium are the spins alone, without the orbital moments that spin–orbit coupling brings. The real moments on neptunium, and their order, may be quite different, or they may vanish.", "r²SCAN puts the filled 5f levels of neptunium too high and the empty ones too low, so the real gap may be much wider than r²SCAN's, as it was by 1.5 to 2 eV in our tests of three dioxides.", "r²SCAN can choose the wrong magnetic order, or give one to a crystal that really has none."], "caution": "The crystal's structure or ground state is in some doubt; see the notes after the results.", "values": {"band_gap_eV": 2.03, "gap_type": "direct", "valence_top_at": "zone-boundary point k = (0.5, 0.5, 0)", "conduction_bottom_at": "zone-boundary point k = (0.5, 0.5, 0)", "least_direct_gap_eV": 2.03, "band_gap_with_spin_orbit_eV": null}, "structure": {"cell": {"a": 3.984, "b": 6.597, "c": 8.063}, "sites": [["Sr", "1a", 0, 0, 0], ["In", "2t", 0.5, 0.5, 0.2325], ["Np", "1c", 0, 0, 0.5], ["F", "2o", 0.5, 0.2281, 0], ["F", "2p", 0.5, 0.1853, 0.5], ["F", "4u", 0, 0.1967, 0.2761]], "relaxed_in": "r²SCAN", "starting_structure": "a calculated one from the Alexandria database"}, "ground_state": {"method": "r²SCAN", "program": "dft", "energy_above_hull_meV_per_atom": 127, "band_gap_eV": 0.84, "band_gap_with_spin_orbit_eV": 0.93, "magnetic_order": "ferromagnetic", "kind_of_order_is_decided_in_this_method": false}, "notes_on_the_results": {"notes": ["Both edges belong to the majority spin.", "HSE06 with spin–orbit coupling isn't set up here for magnets. The change that the coupling makes in r²SCAN would leave a gap of 2.12 eV, but what it does to this partly filled shell there needn't hold in HSE06.", "The remaining notes are on the crystal's structure and ground state.", "The magnetic order is undecided, since the lowest states are too close to rank with confidence.", "The gap depends on the order: in r²SCAN and on the same k-points, another state, with opposed spins and no net moment, has a gap that is 0.05 eV wider."]}, "run_times": {"this_property": ["HSE06 single point, 2 runs (12 atoms, 32 k-points, spin-polarised): 80 s to 1.7 min each on 16 vCPUs (Intel Xeon).", "PBEsol+U single point, 2 runs (12 atoms, 18 k-points, spin-polarised): 14 to 16 s each on 4 vCPUs (Intel Xeon).", "PBEsol+U search for the lowest filling of the orbitals (12 atoms, 18 k-points, spin-polarised, light settings): 64 s on 4 vCPUs (Intel Xeon).", "Together these used 55 vCPU-minutes."]}}